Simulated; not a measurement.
{"formula": "Pr2Ni2In", "space_group": "P4/mbm", "property": "relaxed structure and formation energy", "method": {"name": "r²SCAN", "program": "our DFT code", "known_error": "On compounds of trivalent lanthanides with 4f in the core in our tests, it missed measured volumes by 1.5% and five formation enthalpies by 0.1 eV per atom on average. Its competing phases and elements may have used one too. Put on one zero, their energies agreed within 0.13 meV per atom in nine of ten, but about one magnetic run in fifty ended in another state."}, "notes": ["A learned potential took the relaxation's first steps, and DFT finished it. No distortion of lower symmetry was looked for, except any that an order of spins or orbitals brings, so the crystal may be unstable against one.", "The hull is built from a list of measured and predicted phases of these elements, in the same method. Most of those were relaxed by a learned potential and then loosely by DFT, which in a few left the potential's cell as it was.", "The states at the Fermi level are averaged over about 0.1 eV.", "The formation energy is relative to double hcp Pr, ferromagnetic fcc Ni and tetragonal In.", "A real form can lie above another if it is made at high pressure or temperature. DFT can also misrank two forms, as r²SCAN puts rutile above anatase, and hcp Co above bcc.", "Pr is calculated as trivalent, with its 4f electrons held in the core, so their moment and levels are left out. Its PAW file is pslibrary's, regenerated with an added f projector that was set by agreement with VASP.", "Holding 4f in the core leaves false steps in formation energy from one lanthanide to the next. The energy above the hull mostly cancels these steps. A frozen 4f shell overstates the lanthanides' contraction. In our r²SCAN tests against measured cells, insulators' volumes were typically 2% too large with Pr or Nd and 1 to 2% too small with Dy to Tm, against 0.5% too large with Y, La or Lu."], "values": {"formation_energy_eV_per_atom": -0.406, "energy_above_hull_meV_per_atom": 25, "band_gap_eV": 0.0, "states_at_fermi_level_per_eV_per_atom": 0.65, "unenhanced_sommerfeld_coefficient_mJ_per_K2_per_mol_of_atoms": 1.54, "density_g_per_cm3": 7.76, "volume_Å3_per_atom": 22.0, "magnetic_order_without_4f_moments": "none", "dimensions_of_bonding": 3, "is_polar": false, "nearest_neighbours_Å": {"Ni–Ni": 2.45, "Pr–Ni": 2.93, "Ni–In": 3.03}, "neighbours": {"Pr": "6 Ni (2 at 2.93 and 4 at 2.98 Å), 4 In at 3.38 Å and 7 Pr (1 at 3.82, 2 at 3.86 and 4 at 3.92 Å)", "Ni": "1 Ni at 2.45 Å, 6 Pr (2 at 2.93 and 4 at 2.98 Å) and 2 In at 3.03 Å", "In": "4 Ni at 3.03 Å and 8 Pr at 3.38 Å"}, "shortest_distances_of_other_pairs_Å": {"In–In": 3.86}, "lowest_mixture_of_other_formulas": [{"formula": "Pr11Ni4In9", "space_group": "Cmmm", "share_of_atoms": 0.533, "formation_energy_eV_per_atom": -0.559, "structure_is_from": "the Materials Project"}, {"formula": "PrNi2", "space_group": "P6/mmm", "share_of_atoms": 0.467, "formation_energy_eV_per_atom": -0.248, "structure_is_from": "Alexandria"}], "energy_above_that_mixture_meV_per_atom": 8}, "structure": {"cell": {"a": 7.55, "c": 3.859}, "sites": [["Pr", "4g", 0.179, 0.679, 0], ["Ni", "4h", 0.3852, 0.8852, 0.5], ["In", "2b", 0, 0, 0.5]], "relaxed_in": "r²SCAN", "before_relaxation": {"source": "a calculated one from the Materials Project", "space_group": "P4/mbm", "cell": {"a": 7.556, "c": 3.835}, "sites": [["Pr", "4g", 0.1775, 0.6775, 0], ["Ni", "4h", 0.383, 0.883, 0.5], ["In", "2b", 0, 0, 0.5]]}}, "notes_on_the_results": {"notes": ["The crystal lies 25 meV per atom above another structure of this formula, one built by analogy with a form of Sm₂Ni₂In, in space group Cmmm. That structure has a formation energy of −0.431 eV per atom and 22.5 Å³ per atom, and is listed with 5 atoms in its primitive cell. On its own mesh of k-points, that structure's gap is zero in r²SCAN.", "The relaxed crystal is itself among the listed phases, one from the Materials Project, and the Materials Project or the COD lists a sample in its space group.", "No lower state came from starting with parallel or opposed spins."]}, "run_times": {"relaxation_and_ground_state": ["The learned potential PET-OMat, first guess at the structure, which DFT may not use (10 atoms): 7 s on 4 vCPUs (AMD EPYC).", "Our DFT code, r²SCAN single point, 9 runs (10 atoms): from 10 s (160 k-points, light settings) to 42 s (160 k-points, spin-polarised, light settings) on 4 vCPUs (AMD EPYC), summing to 3.0 min.", "Our DFT code, r²SCAN single point, 3 runs (20 atoms, 96 k-points, spin-polarised, light settings): 14 to 21 s each on 16 vCPUs (AMD EPYC), summing to 54 s.", "Our DFT code, r²SCAN relaxation, 2 runs (10 atoms): 13 s (400 k-points, 5 steps) and 14 s (180 k-points, 6 steps) on 16 vCPUs (AMD EPYC).", "Our DFT code, r²SCAN single point with band energies (10 atoms, 192 k-points, bands at 106 k-points): 11 s on 16 vCPUs (AMD EPYC).", "Together these used 37 vCPU-minutes."]}}